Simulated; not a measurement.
{"material": "amorphous Si₇₈Sc₁₃Ti₉ oxide", "family": "silicate, aluminate and oxynitride glasses", "design": {"Al": 0, "Mg": 0, "Sr": 0, "La": 0, "Y": 0, "Sc": 13, "Ta": 0, "Ti": 9, "nitrogen": 0}, "nominal_atomic_percent": {"Si": 26.58, "Sc": 4.43, "Ti": 3.07, "O": 65.93}, "method": "A learned potential (a NEP fitted to r²SCAN) cooled 16 melts of about 400 atoms from 3970 K at 7 K/ps in LAMMPS. Anions were kept from pairing in the melts, and any percentage of N in the name is of the anions. The densities and neighbours are the potential's, at 300 K, over the 16 that stayed amorphous. The mean coordination counts the anions around a cation, which lie within 2.75 Å of Sc, 2.1 Å of Si and 2.55 Å of Ti. The neighbours are counted in the same way. The rest are means over small cells, which the potential quenched faster. r²SCAN in the DFT code relaxed the atoms without spin, in a cell whose volume the potential had set, and HSE06 was run on the result. A gap lies between a cell's highest filled and lowest empty levels at Γ, so tail and defect states count. The formation energy is from the elements' crystals and O₂ and N₂ molecules, with no correction. The quench is many orders of magnitude faster than any real melt's, and the glass has no hydrogen or pores, so a deposited film may be denser or lighter. This composition may crystallise or unmix when it is really melted.", "check_against_measurements": {"summary": "This method's density was compared with 56 measurements on bulk silicate, aluminate and oxynitride glasses, of which 23 were new after the potential's last refit. It was 4% low on average and 11% low at worst, in the only glass with Ta, and a change between two glasses was off by 3.7% (root mean square). Only one glass had Ti, and every one with nitrogen also had Mg, Sr, Sc, Y or La. The number density is the same quantity over the known mean mass, so it has the same errors. No deposited film was compared, and nor was any gap, formation energy or coordination number.", "properties": {"density": {"bar": "met", "least_change_taken_as_resolved": "8%"}, "number density": {"bar": "met", "least_change_taken_as_resolved": "8%"}}}, "density_g_per_cm3": {"mean": 2.384, "standard_error": 0.01}, "atoms_per_nm3": {"mean": 66.862, "standard_error": 0.273}, "mean_coordination": {"mean": 4.192, "standard_error": 0.009}, "formation_energy_ev_per_atom": {"mean": -3.018, "standard_error": 0.008}, "r2scan_gap_ev": {"mean": 3.493, "standard_error": 0.21}, "hse06_gap_ev": {"mean": 4.819, "standard_error": 0.206}, "each_glass_density_g_per_cm3": [2.385, 2.355, 2.41, 2.343, 2.366, 2.285, 2.355, 2.387, 2.447, 2.403, 2.394, 2.44, 2.406, 2.395, 2.349, 2.422], "neighbours": {"Sc": {"O": {"number": 5.19, "distance_angstrom": 2.135}}, "Si": {"O": {"number": 4.001, "distance_angstrom": 1.626}}, "Ti": {"O": {"number": 4.403, "distance_angstrom": 1.881}}}, "small_cells": {"asked": 6, "relaxed": 6, "with_hse06": 6, "whose_relaxation_ended_early": 0, "with_crystalline_order": 0}, "run_times": ["a learned potential's quench at 7 K/ps in LAMMPS, 4 melts to a run, 4 runs (399 atoms): 3,523 to 4,602 s each on 4 vCPUs (AMD EPYC).", "a learned potential's quench of 6 small cells in LAMMPS (79 atoms): 193 s on 4 vCPUs (AMD EPYC).", "r²SCAN relaxation, 6 runs (79 to 82 atoms): 66 to 145 s each on 16 vCPUs (Intel Xeon).", "r²SCAN single point, 6 runs (79 to 82 atoms): 7 to 21 s each on 16 vCPUs (Intel Xeon).", "HSE06 single point, 6 runs (79 to 82 atoms): 18 to 39 s each on 16 vCPUs (Intel Xeon)."]}